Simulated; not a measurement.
{"property": "core-level binding energies and their shifts (XPS)", "surface": "bare Cu(100)", "species": "Mo(CO)6 (hexacarbonylmolybdenum), after a reaction on the surface. It is split into C5MoO5 (bonded to the surface's Cu) and CO (bonded to the surface's Cu). Within the adsorbate 1 Mo–C bond opened.", "structure_from": "r²SCAN+rVV10 in our DFT code relaxed it, after a search with a learned potential. That search was for the whole adsorbate and met this product on the way, so other products may lie lower, and the barrier to it wasn't calculated. In that functional it lies at -2.59 eV from the clean slab and the free adsorbate.", "series": ["Core levels of the products of the adsorption of compounds of Mo on bare Cu(100), changing the ligands"], "slab": "The slab was cut from the bulk crystal, with 4 atomic layers. The lowest 2 are held at the bulk's places. Here its cell has 64 Cu, Mo, 6 C and 6 O in all, on 1.01 nm², which makes 0.99 of the added species per nm².", "definition": "A binding energy is the energy that takes one electron out of that atom's core shell, with the other electrons relaxed and the nuclei held, as in the main line of an X-ray photoelectron spectrum (XPS). It counts from the Fermi level. For a shift from a gas, the clean face's work function is added. A shift is this line less the other, so that a positive one is a higher binding energy. Its initial-state part is the change in the depth of the shell's Kohn–Sham level without a hole, and its final-state part is the rest, which is negative where the hole is better screened. Satellites, multiplets and vibrations are left out.", "method": "Plane-wave PAW DFT in VASP 6.6.1, in r²SCAN, RPBE and PBEsol, all on that one structure, with a cutoff of 450 eV, real-space projectors, Gaussian smearing of 0.15 eV, a shifted 4×4 mesh, and the Coulomb kernel cut off across the vacuum. The PAW files are Cu, Mo_sv, C and O. Each energy is the difference of two self-consistent total energies, with and without the hole (ΔSCF). The hole is spherical and has no spin, and the rest of the core is frozen. The runs have no spin. The electron goes to the Fermi level. Our own classical correction, for a charge and its mirror image with the calculated dipole, takes out the repulsion of the hole's periodic images. Charges are Bader's, from critic2, and count the hole's own. They're only a rough guide to a shift, since a hole makes its atom's basin swell, and the border between two atoms of one element moves easily. So a species' gain of Bader electrons overstates what the hole draws from the slab, most of all where its atom is bonded to the surface. A bond here is a distance within about 0.4 Å of the sum of two covalent radii.", "scale": "The calculation gives only differences, so each functional is made to match one measured line of each element, which no shift depends on: Mo 3d5/2 at 227.9 eV from the Fermi level in molybdenum (as given by the X-Ray Data Booklet); C 1s at 290.84 eV in CH4 gas (as given by Wang and Chong, 2025); O 1s at 539.9 eV in H2O gas (as given by Ozaki et al., 2016); Cu 2p3/2 at 932.7 eV from the Fermi level in copper (as given by the X-Ray Data Booklet).", "known_errors": "Our lab check was on faces of metals, clean and with atoms or small molecules. r²SCAN missed 19 measured shifts of the substrate's own top atoms by 0.07 eV on average, or 20% of their mean size (RPBE by 0.06 eV and PBEsol by 0.06 eV), and by 0.1 at most, and had the right sign in 15 of the 15 of 0.2 eV or more. It missed 34 binding energies by 0.20 eV on average, or 0.05% (RPBE by 0.26 eV and PBEsol by 0.27 eV), and by 0.7 at most. In a change of those from one species or surface to another it missed by 0.29 eV, or 23% of the changes' mean size. That met our own marks. It had no case like this one, with such a species on this sort of substrate, so these values' errors may be larger. A transition metal's own line in a compound is less sure: r²SCAN missed 6 measured shifts of Ti, Cr, Fe and Co between gases by 0.45 eV on average, or 18% (HSE06 by 0.30 eV). The scale of Mo is set in a metallic crystal, and carries over to other materials less well. On such scales r²SCAN's binding energies of gases were off from measurements by -0.1 to +0.1 eV for Sn, -1.2 to -0.3 eV for Ti, -1.1 to -0.3 eV for Cr, +0.3 to +0.4 eV for Fe and +0.2 to +0.9 eV for Co (at most 0.3%), and no other element was tested. A distance between such a line and another element's has that error too, and shifts between like compounds should be surer. On the molecules by which we chose the PAW files, r²SCAN's shifts differed on average from those of all-electron PySCF, whose whole core relaxes, by 0.17 eV for Mo (3%; 4 molecules; 0.04 eV in the final-state part alone), 0.05 eV for C (1%; 10 molecules; 0.03 eV in the final-state part alone), 0.03 eV for O (2%; 8 molecules; 0.05 eV in the final-state part alone) and 0.09 eV for Cu (16%; 3 molecules; 0.10 eV in the final-state part alone). In tests on Al, Cu or Ru, a line moved by 0.02 eV on average and 0.07 at most with the holes twice as far apart, at the same coverage (6 holes, in PBEsol); by 0.01 eV on average and 0.02 at most with a finer k-mesh (6 holes, in PBEsol); by 0.04 eV on average and 0.14 at most with a cutoff of 600 eV and exact projectors (6 holes, in r²SCAN). At the top of a tall species the holes' distance moved one by 0.11 eV. No thicker slab of a metal was tested. No shift of a surface species from a free molecule was checked against measurements, and such a one also has the error of the face's vacuum level. The lines are for this coverage, and include the field of the species in the other cells. In three PBEsol tests outside metals, a quarter of the coverage moved a line by 0.14 to 0.37 eV, or 14 to 27% of the species' change to the vacuum level. A line also depends on its structure: bonds 0.02 Å shorter moved one molecule's Hf 4f by 0.22 eV.", "substrate": {"about": "Its own lines are of a hole in a supercell of 64 atoms of the bulk crystal, at the slab's calculated lattice. The scales' crystals have lattices of their own, so even a pure metal's line can differ a little from the one that sets its scale.", "binding_energy_eV": {"Cu 2p3/2": {"r²SCAN": 932.8, "RPBE": 932.81, "PBEsol": 932.81}}, "clean_face's_work_function_eV": {"r²SCAN": 4.59, "RPBE": 4.37, "PBEsol": 4.68}, "work_function_with_the_species_in_r²SCAN_eV": 5.18}, "lines": [{"line": "Mo 3d5/2", "atom": "Mo1", "which_is": "Mo in C5MoO5, bonded to 5 C, and to 4 Cu of the surface", "atoms_like_it_with_itself": 1, "bond_lengths_ang": {"C": [2.0, 2.06, 2.06, 2.06, 2.06], "surface Cu": [2.71, 2.71, 2.71, 2.71]}, "height_over_the_clean_face's_outermost_heavy_atom_ang": 2.1, "binding_energy_eV": {"r²SCAN": 228.0, "RPBE": 228.0, "PBEsol": 227.93}, "shifts": [{"from": "free Mo(CO)6's Mo bonded to 6 C", "eV": {"r²SCAN": -2.26, "RPBE": -2.34, "PBEsol": -2.19}, "initial-state_part_in_r²SCAN_eV": 0.08, "final-state_part_in_r²SCAN_eV": -2.34}], "in_r²SCAN": {"bader_charge_without_and_with_the_hole_e": [1.23, 0.88], "species'_gain_of_bader_electrons_with_the_hole": 0.91, "correction_for_the_hole's_images_already_included_eV": -0.01}}, {"line": "C 1s", "atom": "C2", "which_is": "C in CO, bonded to O, and to 4 Cu of the surface", "atoms_like_it_with_itself": 1, "bond_lengths_ang": {"O": [1.19], "surface Cu": [2.1, 2.1, 2.1, 2.1]}, "height_over_the_clean_face's_outermost_heavy_atom_ang": 1.2, "binding_energy_eV": {"r²SCAN": 285.39, "RPBE": 285.34, "PBEsol": 285.58}, "shifts": [{"from": "free Mo(CO)6's C bonded to O and Mo", "eV": {"r²SCAN": -3.42, "RPBE": -3.34, "PBEsol": -3.14}, "initial-state_part_in_r²SCAN_eV": -0.12, "final-state_part_in_r²SCAN_eV": -3.3}], "in_r²SCAN": {"bader_charge_without_and_with_the_hole_e": [0.58, -0.12], "species'_gain_of_bader_electrons_with_the_hole": 1.19, "correction_for_the_hole's_images_already_included_eV": 0.0}}, {"line": "O 1s", "atom": "O3", "which_is": "O in CO, bonded to C", "atoms_like_it_with_itself": 1, "bond_lengths_ang": {"C": [1.19]}, "height_over_the_clean_face's_outermost_heavy_atom_ang": 2.4, "binding_energy_eV": {"r²SCAN": 530.76, "RPBE": 530.77, "PBEsol": 530.87}, "shifts": [{"from": "free Mo(CO)6's O bonded to C", "eV": {"r²SCAN": -4.44, "RPBE": -4.42, "PBEsol": -4.25}, "initial-state_part_in_r²SCAN_eV": -0.95, "final-state_part_in_r²SCAN_eV": -3.49}], "in_r²SCAN": {"bader_charge_without_and_with_the_hole_e": [-1.06, -0.73], "species'_gain_of_bader_electrons_with_the_hole": 1.02, "correction_for_the_hole's_images_already_included_eV": 0.0}}, {"line": "C 1s", "atom": "C4", "which_is": "C in C5MoO5, bonded to O and Mo, and to Cu of the surface", "atoms_like_it_with_itself": 4, "bond_lengths_ang": {"O": [1.16], "Mo": [2.06], "surface Cu": [2.25]}, "height_over_the_clean_face's_outermost_heavy_atom_ang": 2.3, "binding_energy_eV": {"r²SCAN": 285.97, "RPBE": 285.83, "PBEsol": 286.03}, "shifts": [{"from": "free Mo(CO)6's C bonded to O and Mo", "eV": {"r²SCAN": -2.84, "RPBE": -2.85, "PBEsol": -2.69}, "initial-state_part_in_r²SCAN_eV": -0.16, "final-state_part_in_r²SCAN_eV": -2.68}], "in_r²SCAN": {"bader_charge_without_and_with_the_hole_e": [0.79, 0.14], "species'_gain_of_bader_electrons_with_the_hole": 0.93, "correction_for_the_hole's_images_already_included_eV": 0.0}}, {"line": "C 1s", "atom": "C5", "which_is": "C in C5MoO5, bonded to O and Mo", "atoms_like_it_with_itself": 1, "bond_lengths_ang": {"O": [1.14], "Mo": [2.0]}, "height_over_the_clean_face's_outermost_heavy_atom_ang": 4.1, "doubt": "The hole draws much of an electron from the slab, although it lies over 4 Å above the surface. That state may be weak in a spectrum, whose main line would then lie higher.", "binding_energy_eV": {"r²SCAN": 286.18, "RPBE": 285.99, "PBEsol": 286.18}, "shifts": [{"from": "free Mo(CO)6's C bonded to O and Mo", "eV": {"r²SCAN": -2.63, "RPBE": -2.69, "PBEsol": -2.54}, "initial-state_part_in_r²SCAN_eV": -0.17, "final-state_part_in_r²SCAN_eV": -2.46}], "in_r²SCAN": {"bader_charge_without_and_with_the_hole_e": [0.93, 0.28], "species'_gain_of_bader_electrons_with_the_hole": 0.85, "correction_for_the_hole's_images_already_included_eV": -0.01}}, {"line": "O 1s", "atom": "O6", "which_is": "O in C5MoO5, bonded to C", "atoms_like_it_with_itself": 5, "bond_lengths_ang": {"C": [1.16]}, "height_over_the_clean_face's_outermost_heavy_atom_ang": 2.8, "binding_energy_eV": {"r²SCAN": 532.14, "RPBE": 532.08, "PBEsol": 532.15}, "shifts": [{"from": "free Mo(CO)6's O bonded to C", "eV": {"r²SCAN": -3.06, "RPBE": -3.12, "PBEsol": -2.97}, "initial-state_part_in_r²SCAN_eV": -0.51, "final-state_part_in_r²SCAN_eV": -2.55}], "in_r²SCAN": {"bader_charge_without_and_with_the_hole_e": [-1.15, -0.74], "species'_gain_of_bader_electrons_with_the_hole": 0.82, "range_of_the_like_atoms'_initial-state_shifts_from_this_one_eV": [0.0, 0.15], "correction_for_the_hole's_images_already_included_eV": -0.01}}, {"line": "Cu 2p3/2", "atom": "Cu7", "which_is": "surface Cu bonded to 8 Cu, and to C and Mo of the species", "atoms_like_it_with_itself": 4, "bond_lengths_ang": {"Cu": "2.50 to 2.57", "species C": [2.26], "species Mo": [2.71]}, "height_over_the_clean_face's_outermost_heavy_atom_ang": 0.1, "binding_energy_eV": {"r²SCAN": 932.79, "RPBE": 932.78, "PBEsol": 932.78}, "shifts": [{"from": "the substrate's own line", "eV": {"r²SCAN": -0.01, "RPBE": -0.03, "PBEsol": -0.03}, "initial-state_part_in_r²SCAN_eV": -0.12, "final-state_part_in_r²SCAN_eV": 0.11}], "in_r²SCAN": {"bader_charge_without_and_with_the_hole_e": [0.04, 0.53], "correction_for_the_hole's_images_already_included_eV": 0.0}}, {"line": "Cu 2p3/2", "atom": "Cu8", "which_is": "surface Cu bonded to 8 Cu, and to C of the species", "atoms_like_it_with_itself": 4, "bond_lengths_ang": {"Cu": "2.45 to 2.55", "species C": [2.1]}, "height_over_the_clean_face's_outermost_heavy_atom_ang": 0.0, "binding_energy_eV": {"r²SCAN": 932.91, "RPBE": 932.89, "PBEsol": 932.89}, "shifts": [{"from": "the substrate's own line", "eV": {"r²SCAN": 0.1, "RPBE": 0.08, "PBEsol": 0.08}, "initial-state_part_in_r²SCAN_eV": 0.0, "final-state_part_in_r²SCAN_eV": 0.1}], "in_r²SCAN": {"bader_charge_without_and_with_the_hole_e": [0.12, 0.58], "correction_for_the_hole's_images_already_included_eV": 0.0}}], "agreement_of_the_functionals": {"shifts_whose_sign_they_agree_on": 6, "shifts_whose_sign_they_disagree_on": 0, "other_shifts_within_0.1_eV_of_zero_in_one_or_more": 2, "their_mean_span": "0.14 eV, or 6% of the shifts' mean size"}, "clean_face's_top_atoms'_binding_energies_in_r²SCAN_eV": ["Cu bonded to 8 Cu, 0.0 Å deep: 932.43", "Cu bonded to 12 Cu, 1.7 Å deep: 932.76"], "structure": {"about": "In Å, with z along the outward normal. The atoms with lines are numbered, and the rest of the species and the slab's nearest atoms follow.", "cell_ang": [[10.07, 0.0, 0.0], [0.0, 10.07, 0.0], [0.0, 0.0, 21.0]], "atoms": ["Mo1 0.00 0.00 0.00", "C2 0.00 -5.03 -0.92", "O3 0.00 -5.03 0.26", "C4 1.46 -1.44 0.23", "C5 0.00 0.00 2.00", "O6 -2.23 2.19 0.65", "Cu7 -1.29 1.29 -2.01", "Cu8 -1.25 -6.26 -2.09", "C -1.43 -1.47 0.23", "O -2.17 -2.25 0.65", "C -1.46 1.43 0.23", "O 2.23 -2.19 0.65", "C 1.43 1.47 0.23", "O 2.17 2.25 0.65", "O 0.00 -0.01 3.14", "Cu 1.25 -6.26 -2.09", "Cu 1.25 -3.81 -2.09", "Cu -1.25 -3.81 -2.09", "Cu 1.29 -1.28 -2.01", "Cu -1.28 -1.29 -2.01", "Cu 1.29 1.29 -2.01", "Cu -2.50 -7.56 -3.82", "Cu -2.52 -5.03 -3.86", "Cu 0.00 -7.57 -3.83", "Cu -3.81 1.26 -2.14", "Cu -3.78 -6.29 -2.13", "Cu 0.00 0.00 -3.79", "Cu -2.50 0.00 -3.83", "Cu 0.00 -5.03 -3.94", "Cu -6.26 -1.25 -2.14", "Cu -6.27 1.26 -2.14", "Cu -3.80 -1.25 -2.14", "Cu -1.26 -6.29 -5.64", "Cu -3.78 -3.78 -2.13", "Cu -6.29 -3.78 -2.13", "Cu -6.29 -6.29 -2.13"]}, "run_times": ["the ground state of a slab in VASP, in PBEsol and then RPBE and then r²SCAN (77 atoms): 2,696 s on 16 vCPUs (AMD EPYC).", "a core hole of a slab in VASP, in PBEsol and then RPBE and then r²SCAN, 8 runs (77 atoms): 1,939 to 3,599 s each on 16 vCPUs (AMD EPYC, Intel Xeon)."]}